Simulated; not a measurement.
{"formula": "Y3SbAs2", "space_group": "Immm", "property": "optical response and colour of a metal", "method": {"name": "r²SCAN+rVV10", "program": "dft", "known_error": "In our tests on 21 metals, its reflectance near 633 nm missed the measured one by 4 percentage points in the median, but by 19 to 28 in copper, TiN and AuAl₂, and in an earlier test by 38 in VN."}, "notes": ["The spectrum is that of independent particles, without local fields or spin–orbit coupling. The free electrons' damping isn't calculated, but taken as 0.1 eV. The transitions between bands are smeared by 0.1 eV, and their lifetimes, which would smooth peaks and dips, are left out.", "A reflectance is a flat surface's at normal incidence, and the colour is that of its mirror reflection in daylight. They and ε are means over polarisations. The film is free-standing and has that mean ε, and the sunlight is AM1.5G. The sphere is far smaller than the wavelength, and a value for a range is a mean over photon energy.", "The lowest plasmon is taken as the first energy at which ε₁ rises through zero with an ε₂ under 2, or under 5 if that zero is sharp. The strongest peak of energy loss can lie far higher. Over 8 eV ε₁ often grazes zero, so the plasmon can be many eV wide, and another zero could have counted. Its energy hasn't been tested against measurement."], "values": {"unscreened_plasma_energy_of_free_electrons_eV": 2.05, "least_unscreened_plasma_energy_over_polarisations_eV": 1.96, "polarisation_of_plasmon_and_onset": "none, as they are those of the mean ε", "lowest_plasmon_eV": 15.93, "interband_onset_eV": null, "reflectance_percent": {"450 nm": 37, "550 nm": 37, "633 nm": 37, "650 nm": 37}, "permittivity_at_633_nm": {"ε1": 8.6, "ε2": 10}, "interband_ε2": {"0.5 eV": 2.8, "0.75 eV": 2.3, "1 eV": 6.3, "1.25 eV": 12, "1.5 eV": 13, "2 eV": 10, "3 eV": 10, "5 eV": 9.4}, "colour_CIELAB": {"L*": 67, "a*": 0, "b*": 0, "C*": 0}, "sunlight_absorbed_by_an_opaque_piece_percent": 62, "daylight_through_a_10_nm_film_percent": 38, "width_of_hyperbolic_range_eV": 0.0, "absorption_of_a_small_sphere_in_water_um2_per_um3": {"400 to 700 nm": 12, "700 to 1350 nm": 4.3}, "mean_interband_ε2_from_800_to_2500_nm": 7.2}, "structure": {"cell": {"a": 4.175, "b": 5.956, "c": 12.614}, "sites": [["Y", "2a", 0, 0, 0], ["Y", "4i", 0, 0, 0.3229], ["Sb", "2d", 0.5, 0, 0.5], ["As", "4j", 0.5, 0, 0.1646]], "relaxed_in": "r²SCAN+rVV10", "starting_structure": "a calculated one from the Alexandria database"}, "ground_state": {"method": "r²SCAN+rVV10", "program": "dft", "energy_above_hull_meV_per_atom": 31, "magnetic_order": "none"}, "notes_on_the_results": {"notes": ["The free electrons' plasma energy is 2.05 eV (2.1 along a, 2.1 along b and 2.0 along c). The mean ε₁ first rises through zero at 0.53 eV, but with an ε₂ of 5.2 that is too damped to count as a plasmon. The lowest zero that is sharp, or has little loss, is the plasmon at 15.93 eV.", "Up to 8 eV, the mean ε₂ of the transitions between bands has local peaks of 13 at 1.4 eV and 8.1 at 7.5 eV. It is already over 1 at 0.3 eV, the lowest energy that is looked at, so no onset is given. A clear window, in which it stays under 1 just above the plasmon, is looked for only where the plasmon lies under 5 eV.", "At 633 nm, depending on the polarisation, it reflects 36% along a, 38% along b and 38% along c, a contrast of 2 points.", "Between 0.5 and 5 eV, a small sphere of it in water absorbs with its most prominent peak at 0.50 eV, where its cross-section for each volume is 8.5 μm² per μm³ and ε is −2.7 + 4.6i for the polarisation that absorbs most. By 5 eV that cross-section has risen further, to 44. The sphere's plasmon needs ε₁ near −3.5 and a small ε₂."]}, "run_times": {"this_property": ["r²SCAN+rVV10 single point with independent-particle optics (6 atoms, 432 k-points, 99 bands, k·p interpolation between the k-points): 39 s on 4 vCPUs (AMD EPYC)."]}}